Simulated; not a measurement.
{"formula": "Mg2HgZnSe4", "space_group": "I-42m", "property": "surface energy and band edges", "of": {"face": "(1 0 2)", "termination": "Mg2HgZnSe4, with Mg2HgZnSe4 at 2.08 Å beneath it as cut"}, "method": {"name": "r²SCAN+rVV10 on a slab, with HSE06 for the band edges that are marked so", "program": "dft", "known_error": "In our tests on ten faces, ionisation energies were on average 0.4 eV off in HSE06 and 0.8 in r²SCAN, and up to 1.1 and 1.7 too low (MgO), and seven faces' affinities 0.3 and 0.4 eV off on average, and up to 0.9 and 1.2; the surface energy is untested."}, "notes": ["The cut breaks 4.0 Mg–Se (2.56 Å), 2.0 Hg–Se (2.67 Å) and 2.0 Zn–Se (2.45 Å) bonds per nm², for the two new faces together.", "The slab is bare and stoichiometric. A learned potential (PET-OMat) chose its cut and starting positions, from which r²SCAN+rVV10 relaxed it, with its middle held. A reconstruction may have been missed.", "The remaining notes are on the crystal's structure and ground state.", "The gap in r²SCAN+rVV10 is typically 20 to 30% too narrow, by our tests.", "With spin–orbit coupling a gap in r²SCAN+rVV10 is usually too narrow, so it needn't be nearer the real one than the gap without."], "values": {"surface_energy_J_per_m2": 0.53, "ionisation_energy_eV": 6.19, "electron_affinity_eV": 4.57, "ionisation_energy_hse06_eV": 6.49, "electron_affinity_hse06_eV": 4.35, "gap_at_face_eV": 1.62, "tensile_surface_stress_averaged_over_directions_N_per_m": 0.2, "outer_atoms_move_out_from_slab_middle_A": {"Se": 0.17, "Mg": -0.46, "Zn": -0.51, "Hg": -0.52}}, "structure": {"cell": {"a": 5.936, "c": 11.681}, "sites": [["Mg", "4d", 0, 0.5, 0.25], ["Hg", "2a", 0, 0, 0], ["Zn", "2b", 0, 0, 0.5], ["Se", "8i", 0.2338, 0.2338, 0.3747]], "relaxed_in": "r²SCAN+rVV10", "starting_structure": "a calculated one from the Alexandria database", "slab": {"atoms": 64, "thickness_A": 16.7, "surface_cell": {"a": 5.94, "b": 16.66, "gamma": 90.0}}}, "ground_state": {"method": "r²SCAN+rVV10", "program": "dft", "energy_above_hull_meV_per_atom": 29, "magnetic_order": "none"}, "notes_on_the_results": {"notes": ["The values leave out spin–orbit coupling, which takes the crystal's gap from 1.62 to 1.51 eV, and can move both band edges."]}, "run_times": {"this_property": ["The learned potential PET-OMat, first guess at the structure, which DFT may not use (8 atoms): 7 s on 4 vCPUs (Intel Xeon).", "The learned potential PET-OMat, screening and relaxations of candidate slabs, 3 runs (at most 128 atoms): from 39 s (1 face) to 5.8 min (13 faces) on 16 vCPUs, summing to 7.2 min.", "r²SCAN+rVV10 single point, 11 runs: from 16 s (40 atoms, 3 k-points, cell with vacuum) to 2.7 min (64 atoms, 49 k-points, cell with vacuum) on 16 vCPUs (AMD EPYC), summing to 8.7 min.", "r²SCAN+rVV10 single point (24 atoms, 4 k-points, cell with vacuum): 26 s on 4 vCPUs (AMD EPYC).", "r²SCAN+rVV10 single point, 4 runs: from 8 s (8 atoms, 54 k-points) to 32 s (24 atoms, 9 k-points, cell with vacuum) on 4 vCPUs, summing to 79 s.", "r²SCAN+rVV10 relaxation in a fixed cell (24 atoms, 9 k-points, cell with vacuum, 4 steps): 1.7 min on 4 vCPUs (Intel Xeon Platinum 8488C).", "r²SCAN+rVV10 relaxation in a fixed cell, 5 runs (cell with vacuum): from 32 s (40 atoms, 3 k-points, 6 steps) to 65 s (64 atoms, 4 k-points, 7 steps) on 16 vCPUs (AMD EPYC), summing to 3.7 min.", "r²SCAN+rVV10 single point with band energies, 3 runs (cell with vacuum): from 40 s (40 atoms, 9 k-points, bands at 13 k-points) to 3.2 min (64 atoms, 8 k-points, bands at 18 k-points) on 16 vCPUs (AMD EPYC), summing to 5.3 min.", "r²SCAN+rVV10 single point with band energies, 2 runs (8 atoms, bands at 1 k-point): 8 s (32 k-points) and 10 s (75 k-points) on 4 vCPUs (AMD EPYC).", "HSE06 single point, 4 runs: from 14 s (8 atoms, 75 k-points) to 2.4 min (48 atoms, 4 k-points, cell with vacuum) on 16 vCPUs (AMD EPYC), summing to 4.9 min.", "Together these used 8.2 vCPU-hours.", "These runs were for 3 cuts of its faces together."]}}